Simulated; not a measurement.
{"formula": "V2(SO4)3", "space_group": "C2/c", "property": "infrared spectrum", "method": {"name": "r²SCAN+U (U = 1 eV on V), from the harmonic vibrations at Γ and the Born charges, with those charges from Berry phases, and with the electronic permittivity in HSE06", "program": "dft", "known_error": "In our tests of r²SCAN on 200 measured infrared and Raman lines of 41 crystals, half of the frequencies were within 1.6% and nine in ten within 7%, soft ones worst, but no intensity was compared with a measurement; none of those tests was on a magnet."}, "notes": ["In our tests HSE06's electronic permittivity was 5% below the measured one in MnO, and 7 to 25% below PBEsol+U's in four oxides.", "By symmetry, the optical modes are 25Ag + 26Bg, seen in Raman spectra alone; and 24Au + 24Bu, seen in infrared spectra alone.", "Only a few kinds of bond are examined in naming a mode's motion, so it may also stretch others.", "The lines are at their harmonic, transverse frequencies. Stability away from Γ wasn't calculated. Intensities are areas, averaged over directions and for a mole of the formula as it's written. A relative one has the largest as 100, and is null where symmetry forbids the line. Brackets give the direction of the field that is absorbed. Only the main shares of the kinetic energy are given.", "The remaining notes are on the crystal's structure and ground state.", "In our tests on oxides, the gap in r²SCAN with a U missed measured ones by 0.5 eV on average, and was about as often too wide as too narrow.", "r²SCAN+U can choose the wrong magnetic order, or give one to a crystal that really has none."], "caution": "Some of these results are doubtful; see the notes after them.", "structure": {"cell": {"a": 12.728, "b": 7.934, "c": 8.643, "beta": 113.5}, "sites": [["V", "8f", 0.127, 0.2421, 0.0194], ["S", "4e", 0, 0.4408, 0.25], ["S", "8f", 0.1438, 0.135, 0.6644], ["O", "8f", 0.0198, 0.125, 0.6181], ["O", "8f", 0.0681, 0.3335, 0.1861], ["O", "8f", 0.0789, 0.4527, 0.8866], ["O", "8f", 0.1858, 0.0367, 0.1485], ["O", "8f", 0.1787, 0.2616, 0.5795], ["O", "8f", 0.2, 0.1682, 0.8584]], "relaxed_in": "r²SCAN+U (U = 1 eV on V)", "starting_structure": "a calculated one from the Alexandria database"}, "values": {"infrared_active_lines": 48, "strongest_line_cm-1": 1017, "its_intensity_km_per_mol": 2490, "total_intensity_km_per_mol": 17615, "highest_polar_longitudinal_frequency_cm-1": 1376, "lines": [{"frequency_cm-1": 81, "symmetry": "Bg", "relative_intensity": null, "raman_active": true, "kinetic_energy": "O 88%", "motion": "turns SO₄ groups"}, {"frequency_cm-1": 89, "symmetry": "Bu (⊥ b)", "relative_intensity": 1, "raman_active": false, "kinetic_energy": "O 89%", "motion": "turns SO₄ groups"}, {"frequency_cm-1": 96, "symmetry": "Au (∥ b)", "relative_intensity": 1, "raman_active": false, "kinetic_energy": "O 96%", "motion": "turns SO₄ groups"}, {"frequency_cm-1": 102, "symmetry": "Ag", "relative_intensity": null, "raman_active": true, "kinetic_energy": "O 77%, S 19%", "motion": "shifts SO₄ groups"}, {"frequency_cm-1": 102, "symmetry": "Bg", "relative_intensity": null, "raman_active": true, "kinetic_energy": "O 87%", "motion": "turns SO₄ groups"}, {"frequency_cm-1": 112, "symmetry": "Ag", "relative_intensity": null, "raman_active": true, "kinetic_energy": "O 89%", "motion": "turns SO₄ groups"}, {"frequency_cm-1": 121, "symmetry": "Bu (⊥ b)", "relative_intensity": 0, "raman_active": false, "kinetic_energy": "O 73%, S 15%"}, {"frequency_cm-1": 123, "symmetry": "Bg", "relative_intensity": null, "raman_active": true, "kinetic_energy": "O 74%, S 24%", "motion": "shifts SO₄ groups"}, {"frequency_cm-1": 137, "symmetry": "Bg", "relative_intensity": null, "raman_active": true, "kinetic_energy": "O 59%, S 26%", "motion": "shifts SO₄ groups"}, {"frequency_cm-1": 138, "symmetry": "Au (∥ b)", "relative_intensity": 0, "raman_active": false, "kinetic_energy": "O 87%", "motion": "turns SO₄ groups"}, {"frequency_cm-1": 147, "symmetry": "Bu (⊥ b)", "relative_intensity": 0, "raman_active": false, "kinetic_energy": "O 74%, S 15%"}, {"frequency_cm-1": 163, "symmetry": "Ag", "relative_intensity": null, "raman_active": true, "kinetic_energy": "O 62%, S 20%, V 18%"}, {"frequency_cm-1": 166, "symmetry": "Bg", "relative_intensity": null, "raman_active": true, "kinetic_energy": "O 68%, S 16%, V 16%"}, {"frequency_cm-1": 169, "symmetry": "Au (∥ b)", "relative_intensity": 0, "raman_active": false, "kinetic_energy": "O 46%, V 37%, S 17%"}, {"frequency_cm-1": 170, "symmetry": "Ag", "relative_intensity": null, "raman_active": true, "kinetic_energy": "O 63%, V 20%, S 17%"}, {"frequency_cm-1": 172, "symmetry": "Bu (⊥ b)", "relative_intensity": 1, "raman_active": false, "kinetic_energy": "O 67%, S 22%", "motion": "shifts SO₄ groups"}, {"frequency_cm-1": 182, "symmetry": "Bg", "relative_intensity": null, "raman_active": true, "kinetic_energy": "O 73%, V 19%"}, {"frequency_cm-1": 184, "symmetry": "Au (∥ b)", "relative_intensity": 3, "raman_active": false, "kinetic_energy": "O 61%, V 20%, S 19%"}, {"frequency_cm-1": 184, "symmetry": "Bu (⊥ b)", "relative_intensity": 2, "raman_active": false, "kinetic_energy": "O 84%", "motion": "turns SO₄ groups"}, {"frequency_cm-1": 198, "symmetry": "Bu (⊥ b)", "relative_intensity": 0, "raman_active": false, "kinetic_energy": "O 92%", "motion": "turns SO₄ groups"}, {"frequency_cm-1": 200, "symmetry": "Ag", "relative_intensity": null, "raman_active": true, "kinetic_energy": "O 59%, V 27%"}, {"frequency_cm-1": 205, "symmetry": "Bg", "relative_intensity": null, "raman_active": true, "kinetic_energy": "O 66%, V 18%, S 16%"}, {"frequency_cm-1": 206, "symmetry": "Ag", "relative_intensity": null, "raman_active": true, "kinetic_energy": "O 71%, S 20%", "motion": "shifts SO₄ groups"}, {"frequency_cm-1": 213, "symmetry": "Au (∥ b)", "relative_intensity": 0, "raman_active": false, "kinetic_energy": "O 81%, S 16%"}, {"frequency_cm-1": 224, "symmetry": "Bu (⊥ b)", "relative_intensity": 9, "raman_active": false, "kinetic_energy": "O 84%", "motion": "turns SO₄ groups"}, {"frequency_cm-1": 228, "symmetry": "Bg", "relative_intensity": null, "raman_active": true, "kinetic_energy": "O 75%, S 19%", "motion": "shifts SO₄ groups"}, {"frequency_cm-1": 238, "symmetry": "Bg", "relative_intensity": null, "raman_active": true, "kinetic_energy": "V 46%, O 45%"}, {"frequency_cm-1": 251, "symmetry": "Au (∥ b)", "relative_intensity": 4, "raman_active": false, "kinetic_energy": "O 52%, V 33%", "motion": "shifts SO₄ groups"}, {"frequency_cm-1": 255, "symmetry": "Ag", "relative_intensity": null, "raman_active": true, "kinetic_energy": "O 61%, V 24%"}, {"frequency_cm-1": 268, "symmetry": "Bu (⊥ b)", "relative_intensity": 9, "raman_active": false, "kinetic_energy": "V 59%, O 38%"}, {"frequency_cm-1": 273, "symmetry": "Au (∥ b)", "relative_intensity": 1, "raman_active": false, "kinetic_energy": "O 64%, V 26%"}, {"frequency_cm-1": 275, "symmetry": "Ag", "relative_intensity": null, "raman_active": true, "kinetic_energy": "O 63%, V 31%"}, {"frequency_cm-1": 276, "symmetry": "Bu (⊥ b)", "relative_intensity": 15, "raman_active": false, "kinetic_energy": "O 67%, V 24%"}, {"frequency_cm-1": 277, "symmetry": "Bg", "relative_intensity": null, "raman_active": true, "kinetic_energy": "O 54%, V 39%"}, {"frequency_cm-1": 285, "symmetry": "Ag", "relative_intensity": null, "raman_active": true, "kinetic_energy": "V 64%, O 34%"}, {"frequency_cm-1": 307, "symmetry": "Au (∥ b)", "relative_intensity": 8, "raman_active": false, "kinetic_energy": "O 62%, V 36%"}, {"frequency_cm-1": 313, "symmetry": "Bu (⊥ b)", "relative_intensity": 28, "raman_active": false, "kinetic_energy": "O 65%, V 34%"}, {"frequency_cm-1": 314, "symmetry": "Bg", "relative_intensity": null, "raman_active": true, "kinetic_energy": "O 76%, V 16%"}, {"frequency_cm-1": 322, "symmetry": "Bg", "relative_intensity": null, "raman_active": true, "kinetic_energy": "O 57%, V 36%", "motion": "stretches V–O"}, {"frequency_cm-1": 336, "symmetry": "Ag", "relative_intensity": null, "raman_active": true, "kinetic_energy": "O 62%, V 37%"}, {"frequency_cm-1": 340, "symmetry": "Au (∥ b)", "relative_intensity": 21, "raman_active": false, "kinetic_energy": "O 66%, V 31%"}, {"frequency_cm-1": 357, "symmetry": "Bg", "relative_intensity": null, "raman_active": true, "kinetic_energy": "V 54%, O 40%"}, {"frequency_cm-1": 362, "symmetry": "Au (∥ b)", "relative_intensity": 12, "raman_active": false, "kinetic_energy": "O 48%, V 46%"}, {"frequency_cm-1": 364, "symmetry": "Bu (⊥ b)", "relative_intensity": 32, "raman_active": false, "kinetic_energy": "V 49%, O 47%", "motion": "stretches V–O"}, {"frequency_cm-1": 364, "symmetry": "Ag", "relative_intensity": null, "raman_active": true, "kinetic_energy": "O 58%, V 35%", "motion": "stretches V–O"}, {"frequency_cm-1": 416, "symmetry": "Au (∥ b)", "relative_intensity": 2, "raman_active": false, "kinetic_energy": "O 85%", "motion": "bends SO₄ groups"}, {"frequency_cm-1": 419, "symmetry": "Ag", "relative_intensity": null, "raman_active": true, "kinetic_energy": "O 95%", "motion": "bends SO₄ groups"}, {"frequency_cm-1": 441, "symmetry": "Au (∥ b)", "relative_intensity": 8, "raman_active": false, "kinetic_energy": "O 97%", "motion": "bends SO₄ groups"}, {"frequency_cm-1": 447, "symmetry": "Ag", "relative_intensity": null, "raman_active": true, "kinetic_energy": "O 97%", "motion": "bends SO₄ groups"}, {"frequency_cm-1": 448, "symmetry": "Bg", "relative_intensity": null, "raman_active": true, "kinetic_energy": "O 98%", "motion": "bends SO₄ groups"}, {"frequency_cm-1": 455, "symmetry": "Bu (⊥ b)", "relative_intensity": 1, "raman_active": false, "kinetic_energy": "O 93%", "motion": "bends SO₄ groups"}, {"frequency_cm-1": 458, "symmetry": "Au (∥ b)", "relative_intensity": 0, "raman_active": false, "kinetic_energy": "O 96%", "motion": "bends SO₄ groups"}, {"frequency_cm-1": 468, "symmetry": "Ag", "relative_intensity": null, "raman_active": true, "kinetic_energy": "O 96%", "motion": "bends SO₄ groups"}, {"frequency_cm-1": 493, "symmetry": "Bu (⊥ b)", "relative_intensity": 7, "raman_active": false, "kinetic_energy": "O 95%", "motion": "bends SO₄ groups"}, {"frequency_cm-1": 497, "symmetry": "Ag", "relative_intensity": null, "raman_active": true, "kinetic_energy": "O 96%", "motion": "bends SO₄ groups"}, {"frequency_cm-1": 498, "symmetry": "Bg", "relative_intensity": null, "raman_active": true, "kinetic_energy": "O 95%", "motion": "bends SO₄ groups"}, {"frequency_cm-1": 501, "symmetry": "Au (∥ b)", "relative_intensity": 5, "raman_active": false, "kinetic_energy": "O 94%", "motion": "bends SO₄ groups"}, {"frequency_cm-1": 579, "symmetry": "Bu (⊥ b)", "relative_intensity": 3, "raman_active": false, "kinetic_energy": "O 62%, S 33%", "motion": "bends SO₄ groups"}, {"frequency_cm-1": 580, "symmetry": "Bu (⊥ b)", "relative_intensity": 0, "raman_active": false, "kinetic_energy": "O 65%, S 34%", "motion": "bends SO₄ groups"}, {"frequency_cm-1": 581, "symmetry": "Ag", "relative_intensity": null, "raman_active": true, "kinetic_energy": "O 65%, S 34%", "motion": "bends SO₄ groups"}, {"frequency_cm-1": 586, "symmetry": "Bg", "relative_intensity": null, "raman_active": true, "kinetic_energy": "O 67%, S 32%", "motion": "bends SO₄ groups"}, {"frequency_cm-1": 588, "symmetry": "Au (∥ b)", "relative_intensity": 1, "raman_active": false, "kinetic_energy": "O 65%, S 33%", "motion": "bends SO₄ groups"}, {"frequency_cm-1": 593, "symmetry": "Bg", "relative_intensity": null, "raman_active": true, "kinetic_energy": "O 70%, S 28%", "motion": "bends SO₄ groups"}, {"frequency_cm-1": 594, "symmetry": "Bu (⊥ b)", "relative_intensity": 7, "raman_active": false, "kinetic_energy": "O 74%, S 24%", "motion": "bends SO₄ groups"}, {"frequency_cm-1": 600, "symmetry": "Au (∥ b)", "relative_intensity": 0, "raman_active": false, "kinetic_energy": "O 67%, S 29%", "motion": "bends SO₄ groups"}, {"frequency_cm-1": 608, "symmetry": "Ag", "relative_intensity": null, "raman_active": true, "kinetic_energy": "O 72%, S 25%", "motion": "bends SO₄ groups"}, {"frequency_cm-1": 609, "symmetry": "Ag", "relative_intensity": null, "raman_active": true, "kinetic_energy": "O 72%, S 23%", "motion": "bends SO₄ groups"}, {"frequency_cm-1": 611, "symmetry": "Bg", "relative_intensity": null, "raman_active": true, "kinetic_energy": "O 72%, S 25%", "motion": "bends SO₄ groups"}, {"frequency_cm-1": 620, "symmetry": "Au (∥ b)", "relative_intensity": 2, "raman_active": false, "kinetic_energy": "O 76%, S 20%", "motion": "bends SO₄ groups"}, {"frequency_cm-1": 640, "symmetry": "Bg", "relative_intensity": null, "raman_active": true, "kinetic_energy": "O 67%, S 27%", "motion": "bends SO₄ groups"}, {"frequency_cm-1": 641, "symmetry": "Bu (⊥ b)", "relative_intensity": 4, "raman_active": false, "kinetic_energy": "O 66%, S 30%", "motion": "bends SO₄ groups"}, {"frequency_cm-1": 670, "symmetry": "Bg", "relative_intensity": null, "raman_active": true, "kinetic_energy": "O 74%, S 23%", "motion": "bends SO₄ groups"}, {"frequency_cm-1": 674, "symmetry": "Au (∥ b)", "relative_intensity": 2, "raman_active": false, "kinetic_energy": "O 75%, S 22%", "motion": "bends SO₄ groups"}, {"frequency_cm-1": 677, "symmetry": "Bu (⊥ b)", "relative_intensity": 12, "raman_active": false, "kinetic_energy": "O 71%, S 25%", "motion": "bends SO₄ groups"}, {"frequency_cm-1": 682, "symmetry": "Ag", "relative_intensity": null, "raman_active": true, "kinetic_energy": "O 75%, S 20%", "motion": "bends SO₄ groups"}, {"frequency_cm-1": 801, "symmetry": "Bu (⊥ b)", "relative_intensity": 76, "raman_active": false, "kinetic_energy": "O 64%, S 35%", "motion": "stretches S–O antisymmetrically"}, {"frequency_cm-1": 824, "symmetry": "Au (∥ b)", "relative_intensity": 12, "raman_active": false, "kinetic_energy": "O 68%, S 31%", "motion": "stretches S–O antisymmetrically"}, {"frequency_cm-1": 839, "symmetry": "Ag", "relative_intensity": null, "raman_active": true, "kinetic_energy": "O 65%, S 34%", "motion": "stretches S–O antisymmetrically"}, {"frequency_cm-1": 889, "symmetry": "Bg", "relative_intensity": null, "raman_active": true, "kinetic_energy": "O 74%, S 25%", "motion": "stretches S–O"}, {"frequency_cm-1": 1009, "symmetry": "Ag", "relative_intensity": null, "raman_active": true, "kinetic_energy": "O 83%, S 16%", "motion": "stretches S–O"}, {"frequency_cm-1": 1014, "symmetry": "Bu (⊥ b)", "relative_intensity": 8, "raman_active": false, "kinetic_energy": "O 84%, S 16%", "motion": "stretches S–O"}, {"frequency_cm-1": 1017, "symmetry": "Au (∥ b)", "relative_intensity": 100, "raman_active": false, "kinetic_energy": "O 80%, S 20%", "motion": "stretches S–O"}, {"frequency_cm-1": 1025, "symmetry": "Bg", "relative_intensity": null, "raman_active": true, "kinetic_energy": "O 69%, S 30%", "motion": "stretches S–O antisymmetrically"}, {"frequency_cm-1": 1072, "symmetry": "Bu (⊥ b)", "relative_intensity": 90, "raman_active": false, "kinetic_energy": "O 58%, S 41%", "motion": "stretches S–O antisymmetrically"}, {"frequency_cm-1": 1078, "symmetry": "Bg", "relative_intensity": null, "raman_active": true, "kinetic_energy": "O 61%, S 39%", "motion": "stretches S–O antisymmetrically"}, {"frequency_cm-1": 1080, "symmetry": "Ag", "relative_intensity": null, "raman_active": true, "kinetic_energy": "O 64%, S 36%", "motion": "stretches S–O antisymmetrically"}, {"frequency_cm-1": 1083, "symmetry": "Au (∥ b)", "relative_intensity": 8, "raman_active": false, "kinetic_energy": "O 97%", "motion": "stretches S–O symmetrically"}, {"frequency_cm-1": 1091, "symmetry": "Bg", "relative_intensity": null, "raman_active": true, "kinetic_energy": "O 70%, S 29%", "motion": "stretches S–O antisymmetrically"}, {"frequency_cm-1": 1093, "symmetry": "Ag", "relative_intensity": null, "raman_active": true, "kinetic_energy": "O 92%", "motion": "stretches S–O"}, {"frequency_cm-1": 1099, "symmetry": "Bu (⊥ b)", "relative_intensity": 16, "raman_active": false, "kinetic_energy": "O 66%, S 34%", "motion": "stretches S–O antisymmetrically"}, {"frequency_cm-1": 1099, "symmetry": "Au (∥ b)", "relative_intensity": 58, "raman_active": false, "kinetic_energy": "O 70%, S 30%", "motion": "stretches S–O antisymmetrically"}, {"frequency_cm-1": 1113, "symmetry": "Ag", "relative_intensity": null, "raman_active": true, "kinetic_energy": "O 68%, S 31%", "motion": "stretches S–O antisymmetrically"}, {"frequency_cm-1": 1171, "symmetry": "Bu (⊥ b)", "relative_intensity": 97, "raman_active": false, "kinetic_energy": "O 63%, S 37%", "motion": "stretches S–O antisymmetrically"}, {"frequency_cm-1": 1193, "symmetry": "Au (∥ b)", "relative_intensity": 4, "raman_active": false, "kinetic_energy": "O 60%, S 39%", "motion": "stretches S–O antisymmetrically"}, {"frequency_cm-1": 1202, "symmetry": "Bg", "relative_intensity": null, "raman_active": true, "kinetic_energy": "O 62%, S 38%", "motion": "stretches S–O antisymmetrically"}, {"frequency_cm-1": 1349, "symmetry": "Au (∥ b)", "relative_intensity": 17, "raman_active": false, "kinetic_energy": "O 59%, S 41%", "motion": "stretches S–O antisymmetrically"}, {"frequency_cm-1": 1351, "symmetry": "Bu (⊥ b)", "relative_intensity": 17, "raman_active": false, "kinetic_energy": "O 59%, S 41%", "motion": "stretches S–O antisymmetrically"}, {"frequency_cm-1": 1371, "symmetry": "Ag", "relative_intensity": null, "raman_active": true, "kinetic_energy": "O 59%, S 41%", "motion": "stretches S–O antisymmetrically"}, {"frequency_cm-1": 1375, "symmetry": "Bg", "relative_intensity": null, "raman_active": true, "kinetic_energy": "O 58%, S 42%", "motion": "stretches S–O antisymmetrically"}]}, "ground_state": {"method": "r²SCAN+U", "program": "dft", "energy_above_hull_meV_per_atom": 59, "magnetic_order": "ferromagnetic"}, "notes_on_the_results": {"notes": ["The second strongest line, at 1171 cm⁻¹, is 97% as strong as the strongest, so a small error could make them change places.", "The Born charges, as means over directions and each element's atoms, are 4.08 for V, 4.38 for S and −1.78 for O. A line's dipole needn't follow from the mean Born charges, since their principal values run from 3.09 to 5.40 for S and from −4.05 to −0.82 for O.", "The remaining notes are on the crystal's structure and ground state.", "The crystal lies 59 meV per atom above another structure of this formula, one from the Materials Project in space group P2_1/c."]}, "run_times": {"this_property": ["r²SCAN+U finite-difference Γ-point phonons with their ground state (34 atoms, 60 k-points, spin-polarised): 43 min on 16 vCPUs (Intel Xeon).", "r²SCAN+U single point with Berry-phase polarisation, 52 runs (34 atoms, 5×5×5 k-mesh, spin-polarised): 70 s to 4.9 min each on 16 vCPUs, summing to 2.3 h.", "HSE06 single point (34 atoms, 24 k-points, spin-polarised): 26 min on 16 vCPUs (Intel Xeon).", "HSE06 DFPT permittivity and Born charges with their ground state (34 atoms, 24 k-points, further k-points of its own for the field's response, spin-polarised): 15 min on 32 vCPUs (Intel Xeon).", "Together these used 63 vCPU-hours."]}}